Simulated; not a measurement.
{"formula": "AlNb3(PO4)6", "space_group": "R3", "property": "effective masses", "method": {"name": "r²SCAN without spin–orbit coupling or phonons, as the bare bands' conductivity masses, averaged over each edge's carriers at 300 K", "program": "The DFT code and BoltzTraP2 26.3.1"}, "notes": ["A carrier's mass is the harmonic mean over directions.", "The distance to the next band is the least at one k-point, among the states within 0.1 eV of the edge.", "A density-of-states mass gives the effective density of states at 300 K, and can lie under the conductivity mass where a band isn't parabolic.", "Coordinates of k are in the reciprocal axes of the conventional cell.", "The remaining notes are on the crystal's structure and ground state.", "In a wide-gap oxide of Ti, V, Nb, Ta, Mo or W, the gap in r²SCAN is typically 0 to 15% below the measured edge of absorption, by our tests."], "caution": "Some of these results are doubtful; see the notes after them.", "structure": {"cell": {"a": 8.595, "c": 22.054}, "sites": [["Al", "3a", 0, 0, 0.0007], ["Nb", "3a", 0, 0, 0.2183], ["Nb", "3a", 0, 0, 0.4995], ["Nb", "3a", 0, 0, 0.7163], ["P", "9b", 0.0046, 0.728, 0.1048], ["P", "9b", 0.015, 0.2958, 0.6089], ["O", "9b", 0.0182, 0.1979, 0.2658], ["O", "9b", 0.0413, 0.8443, 0.0506], ["O", "9b", 0.0322, 0.2003, 0.5522], ["O", "9b", 0.036, 0.8299, 0.764], ["O", "9b", 0.1645, 0.697, 0.116], ["O", "9b", 0.1664, 0.4679, 0.3297], ["O", "9b", 0.164, 0.6919, 0.8302], ["O", "9b", 0.1802, 0.4722, 0.6181]], "relaxed_in": "r²SCAN", "starting_structure": "a calculated one from the Materials Project"}, "values": {"electron_mass_mₑ": 6.7, "electron_masses_by_direction_mₑ": {"in the ab plane": 6.9, "along c": 6.3}, "electron_density_of_states_mass_mₑ": 6.8, "effective_density_of_conduction_states_at_300_K_per_cm3": 4.5e+20, "conduction_bottom_at": "zone-boundary point k = (0, 0, 1.5)", "distance_to_the_next_conduction_band_eV": 0.0, "hole_mass_mₑ": 8.6, "hole_masses_by_direction_mₑ": {"in the ab plane": 7.2, "along c": 14}, "hole_density_of_states_mass_mₑ": 6.5, "effective_density_of_valence_states_at_300_K_per_cm3": 4.2e+20, "valence_top_at": "Γ", "distance_to_the_next_valence_band_eV": 0.02}, "ground_state": {"method": "r²SCAN", "program": "dft", "energy_above_hull_meV_per_atom": 0, "magnetic_order": "none"}, "notes_on_the_results": {"on_the_method": {"known_error": "We have no test on bands as narrow as its electrons' and holes', whose masses depend strongly on the functional, and whose real carriers often hop as small polarons."}}, "run_times": {"this_property": ["r²SCAN single point with band energies, 5 runs (34 atoms, 25 k-points): from 16 s (bands at 23 k-points) to 2.3 min (bands at 320 k-points) on 16 vCPUs (AMD EPYC), summing to 6.8 min.", "r²SCAN single point with band energies (34 atoms, 25 k-points, bands at 3 k-points): 21 s on 4 vCPUs (AMD EPYC).", "BoltzTraP2, band interpolation and Boltzmann transport (34 atoms, 12 bands, 273 irreducible k-points): 13 s on 4 vCPUs (AMD EPYC).", "Together these used 1.9 vCPU-hours."]}}